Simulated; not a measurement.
{"formula": "Ca2LaPaN4", "space_group": "P2/m", "property": "band gap", "method": {"name": "HSE06, without phonons or spin–orbit coupling, but for the values that name the coupling", "program": "dft", "known_error": "In our three tests on gaps that end in an empty f level, HSE06 without spin–orbit coupling lay 0 to 1.1 eV above the measured optical gap."}, "notes": ["The change that spin–orbit coupling makes to the gap is from HSE06 made self-consistent with it.", "Coordinates of k are in the reciprocal axes of the conventional cell.", "The remaining notes are on the crystal's structure and ground state.", "Few compounds of Pa have been made, so a missing competing phase is likelier than usual."], "values": {"band_gap_eV": 2.04, "gap_type": "indirect", "valence_top_at": "zone-boundary point k = (0.5, 0, −0.5)", "conduction_bottom_at": "Γ", "least_direct_gap_eV": 2.18, "least_direct_gap_at": "Γ", "band_gap_with_spin_orbit_eV": 1.95, "gap_type_with_spin_orbit": "direct, or nearly so", "least_direct_gap_with_spin_orbit_eV": 1.95}, "structure": {"cell": {"a": 6.102, "b": 3.615, "c": 6.298, "beta": 110.22}, "sites": [["Ca", "1a", 0, 0, 0], ["Ca", "1f", 0, 0.5, 0.5], ["La", "1e", 0.5, 0.5, 0], ["Pa", "1g", 0.5, 0, 0.5], ["N", "2m", 0.2819, 0, 0.7235], ["N", "2n", 0.2745, 0.5, 0.274]], "relaxed_in": "r²SCAN", "starting_structure": "a calculated one from the Alexandria database"}, "ground_state": {"method": "r²SCAN", "program": "dft", "energy_above_hull_meV_per_atom": 53, "band_gap_eV": 1.48, "band_gap_with_spin_orbit_eV": 1.29, "magnetic_order": "none"}, "run_times": {"this_property": ["HSE06 single point (8 atoms, 128 k-points): 34 s on 16 vCPUs (Intel Xeon).", "HSE06 single point with band energies (8 atoms, 45 k-points, bands at 1 k-point): 14 s on 16 vCPUs (AMD EPYC).", "HSE06+SOC single point with band energies (8 atoms, 45 k-points, bands at 1 k-point): 2.3 min on 16 vCPUs (Intel Xeon).", "Together these used 50 vCPU-minutes."]}}